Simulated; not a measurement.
{"formula": "Ta2FePd9", "space_group": "P4/mmm", "property": "magnetocrystalline anisotropy and orbital moments", "method": {"name": "r²SCAN with spin–orbit coupling, in the projected form, by second variation, summed by tetrahedra", "program": "dft", "known_error": "On 20 ferromagnetic metals in our tests, given their measured structures and orders, it had the measured easy direction for 16 and the anisotropy constant within a factor of two for 10, but another order can reverse its sign. r²SCAN has no unique form for spins that can tilt. On 60 random magnets with small cells, in the DFT code but with smearing, older PAW data and coarser k-meshes, the spin–orbit part in its multicollinear form, which we trust less, differed from the projected form's by a median of 21%, and had the other sign for 6. In the projected form, second variation came within 10% of self-consistent runs for 56 of the 58 of those that had both."}, "notes": ["In the calculated order, spins are opposed in half of the Fe–Fe pairs at 3.92 Å and in all at 5.54 Å. The real crystal's pattern can be another.", "With so heavy an element, second variation can be a third off a self-consistent result.", "The anisotropy is for 0 K, and includes the dipolar energy. We haven't tested the orbital moments against measurements.", "An element's sites are numbered as they come in the structure.", "The remaining notes are on the crystal's structure and ground state.", "r²SCAN puts the magnetic metals Cr, Fe and Co too low in energy beside many of their compounds, so one that has been made can seem unstable, most of all where that element is among its competing phases.", "r²SCAN can give a metal moments that are too large, or that the real one lacks, and can choose the wrong order."], "caution": "The crystal's structure or ground state is in some doubt; see the notes after the results.", "structure": {"cell": {"a": 3.919, "c": 11.729}, "sites": [["Ta", "2g", 0, 0, 0.3247], ["Fe", "1a", 0, 0, 0], ["Pd", "1c", 0.5, 0.5, 0], ["Pd", "2e", 0, 0.5, 0.5], ["Pd", "2h", 0.5, 0.5, 0.336], ["Pd", "4i", 0, 0.5, 0.169]], "relaxed_in": "r²SCAN", "starting_structure": "a calculated one from the Alexandria database"}, "values": {"anisotropy_constant_MJ_per_m3": 0.24, "anisotropy_energy_meV_per_magnetic_atom": 0.27, "easy_axis": "b", "hard_axis": "a", "direction_is_clear_of_the_k_point_error": true, "orbital_moments_μB": {"spins along b": {"Ta": -0.013, "Fe": 0.071, "Pd4": 0.002}, "spins along c": {"Ta": -0.003, "Fe": 0.048, "Pd4": 0.004}}}, "ground_state": {"method": "r²SCAN", "program": "dft", "energy_above_hull_meV_per_atom": 32, "magnetic_order": "antiferromagnetic"}, "notes_on_the_results": {"notes": ["Spin–orbit coupling is added to the collinear state by second variation. In r²SCAN the spin moments within atomic spheres are Ta ±0.04, Fe ±3.46 μB.", "The easiest direction is b. Spins along c cost 0.274 meV per magnetic atom more, and along a, the hardest, 0.574. The barrier between the first two is K = 0.244 MJ/m³, to within about 0.006 from the k-points and how they are summed. The order has less symmetry than the crystal, and this is for the domain whose spins are reversed by the shortest step along b and kept by that along a.", "In meV per magnetic atom, the energy along c less that along b is made of +0.296 from spin–orbit coupling in second variation with smearing, +0.015 from removing the smearing and −0.036 from the dipolar fields between the atoms (without a sample's shape). Half the change in each element's spin–orbit energy is Ta −0.081, Fe +0.603, Pd −0.235. That splits what two elements cause together equally between them, and would add up to the first part if second order were exact.", "Orbital moments are means over a site's atoms, projected on orthogonalised (Löwdin) atomic orbitals, in second variation, and positive where parallel to the atom's spin.", "The dipolar part is summed over the spin density of the run without spin–orbit coupling. It leaves out each atom's field on itself, taking an atom to be all the points that lie nearest to it.", "In its projected form, r²SCAN sees the spin density only along the direction that is being tested, so a tilt of the spins away from that direction has no exchange field.", "The finest k-mesh has 1,440 points. The directions' energies are summed on it by tetrahedra, which have no smearing but converge more slowly with the k-mesh. The density, the spin and orbital moments and the elements' shares have a Gaussian smearing of 0.1 eV. The PAW data and the cutoff, of 561 eV, are the defaults of the DFT code.", "The remaining notes are on the crystal's structure and ground state.", "In its magnetic order, a distortion strains the crystal by up to 0.4%, which is averaged out in the structure that is given."]}, "run_times": {"this_property": ["r²SCAN single point (24 atoms, 180 k-points, spin-polarised): 50 s on 16 vCPUs (Intel Xeon).", "NumPy and SciPy, dipolar sum over the spin density: 8 s on 16 vCPUs (Intel Xeon).", "r²SCAN single point with force-theorem magnetic anisotropy, continued from the converged state (24 atoms, 180 k-points, 1,440-point k-mesh for the non-self-consistent bands, spin-polarised): 10 min on 16 vCPUs (Intel Xeon).", "Together these used 3.0 vCPU-hours."]}}